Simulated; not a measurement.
{"formula": "KNaOsF6", "space_group": "P312", "property": "relaxed structure and formation energy", "method": {"name": "r²SCAN", "program": "our DFT code", "known_error": "On oxides and halides in our tests, it missed measured formation enthalpies by 0.07 eV per atom and volumes by 1% on average. Its competing phases and elements may have used any of our builds. Put on one zero, their energies agreed within 0.13 meV per atom in nine of ten, but about one magnetic run in fifty ended in another state."}, "notes": ["A learned potential took the relaxation's first steps, and DFT finished it. No distortion of lower symmetry was looked for, except any that an order of spins or orbitals brings, so the crystal may be unstable against one.", "The values with spin–orbit coupling rest on a further run, with no atom moved and the spins started along c. All the others leave it out. In our tests on six compounds, our DFT code and VASP differed by 0.01 eV per atom on average in the coupling's effect on the formation energy.", "The hull is built from a list of measured and predicted phases of these elements, in the same method. Most of those were relaxed by a learned potential and then loosely by DFT, which in a few left the potential's cell as it was.", "In our tests the cohesive energies of 22 transition metals missed by 0.4 eV per atom on average, and a compound carries its elements' errors in proportion.", "The formation energy is relative to bcc K, bcc Na, hcp Os and F₂ molecules.", "Our list of phases has no other structure of this formula, so none was compared.", "The magnetic orders were compared without spin–orbit coupling, which is strong on Os, and can change which is lowest.", "r²SCAN can choose the wrong magnetic order, or give one to a crystal that really has none."], "caution": "Some of these results are doubtful; see the notes after them.", "values": {"formation_energy_eV_per_atom": -2.461, "energy_above_hull_meV_per_atom": 41, "cohesive_energy_eV_per_atom": 4.16, "band_gap_eV": 0.74, "gap_is_direct": false, "least_direct_gap_eV": 0.76, "density_g_per_cm3": 3.97, "volume_Å3_per_atom": 17.04, "magnetic_order": "ferromagnetic", "kind_of_order_is_decided_in_this_method": false, "net_moment_μB_per_formula_unit": 2.0, "formation_energy_with_spin_orbit_eV_per_atom": -2.472, "band_gap_with_spin_orbit_eV": 0.7, "dimensions_of_bonding": 3, "is_polar": false, "nearest_neighbours_Å": {"Os–F": 1.95, "Na–F": 2.29, "K–F": 2.66}, "neighbours": {"K": "6 F at 2.66 Å [KF₆ octahedron, angles 86 to 100°]", "Na": "6 F at 2.29 Å [NaF₆ octahedron, angles 71 to 100°]", "Os": "6 F at 1.95 Å [OsF₆ octahedron, angles 85 to 93°]", "F": "1 Os at 1.95 Å, 1 Na at 2.29 Å and 1 K at 2.66 Å"}, "shortest_distances_of_other_pairs_Å": {"Na–Os": 3.31}, "lowest_mixture_of_other_formulas": [{"formula": "KOsF6", "space_group": "R-3", "share_of_atoms": 0.593, "formation_energy_eV_per_atom": -2.407, "structure_is_from": "the Materials Project"}, {"formula": "NaF", "space_group": "Fm-3m", "share_of_atoms": 0.222, "formation_energy_eV_per_atom": -2.951, "structure_is_from": "the Materials Project"}, {"formula": "K2OsF6", "space_group": "P-3m1", "share_of_atoms": 0.167, "formation_energy_eV_per_atom": -2.518, "structure_is_by_analogy": true}, {"formula": "Os", "share_of_atoms": 0.018}], "energy_above_that_mixture_meV_per_atom": 41}, "structure": {"cell": {"a": 5.726, "c": 5.4}, "sites": [["K", "1a", 0, 0, 0], ["Na", "1d", "1/3", "2/3", 0.5], ["Os", "1f", "2/3", "1/3", 0.5], ["F", "6l", 0.3859, 0.0435, 0.6983]], "relaxed_in": "r²SCAN", "before_relaxation": {"source": "a calculated one from the Alexandria database", "space_group": "P312", "cell": {"a": 5.812, "c": 5.445}, "sites": [["K", "1a", 0, 0, 0], ["Na", "1d", "1/3", "2/3", 0.5], ["Os", "1f", "2/3", "1/3", 0.5], ["F", "6l", 0.389, 0.0467, 0.7033]]}}, "notes_on_the_results": {"notes": ["The lowest orders that were compared lie within 1 meV per magnetic atom of each other, so in this method the crystal would order only below about 10 K, if at all, unless other pairs of spins couple more strongly.", "Through its 6 F, Na shares edges with 3 Os. Through its 6 F, Os shares edges with 3 Na. That count leaves out K.", "The magnetic order is undecided, since the lowest states are too close to rank with confidence.", "A distortion to a lower symmetry strains the crystal by up to 1.3% and shifts atoms by up to 0.05 Å, which is averaged out in the structure that is given. Before that averaging, Os has 6 F (2 at 1.92 and 4 at 1.97 Å).", "The band gap is indirect, from L to a point near k = (0.28, 0.28, 0.36). Both edges of the gap belong to the minority spin. The least direct gap within one spin lies at a point near k = (0.38, 0.23, 0.47). Here k is in the reciprocal axes of the conventional cell.", "Without a U, the gap in r²SCAN of a compound with moments on an open d shell can be several times too narrow.", "By the formula's charges, its Os has four 5d electrons, and in an octahedron spin–orbit coupling usually leaves such an ion with no moment (J = 0). So the real crystal may well have no moments on Os, and no order of them. In our tests K₂OsBr₆ and Ba₂YIrO₆ kept their moments even with the coupling, though both are really non-magnetic (Warzanowski et al., doi:10.1103/PhysRevB.108.125120, 2023; and Hammerath et al., arXiv:1707.06027, 2017)."]}, "run_times": {"relaxation_and_ground_state": ["The learned potential PET-MAD, first guess at the structure, which DFT may not use (9 atoms): 11 s on 4 vCPUs (AMD EPYC).", "Our DFT code, r²SCAN single point, 5 runs (spin-polarised): from 19 s (9 atoms, 4×4×4 k-mesh) to 78 s (18 atoms, 108 k-points, light settings) on 4 vCPUs (Intel Xeon), summing to 3.9 min.", "Our DFT code, r²SCAN single point (9 atoms, 9×9×9 k-mesh, spin-polarised): 24 s on 16 vCPUs (Intel Xeon).", "Our DFT code, r²SCAN relaxation (9 atoms, 7×7×7 k-mesh, spin-polarised, 6 steps): 51 s on 16 vCPUs (Intel Xeon).", "Our DFT code, r²SCAN single point, 7 runs (9 atoms, light settings): from 13 s (6×6×6 k-mesh) to 43 s (150 k-points, spin-polarised) on 4 vCPUs (Intel Xeon), summing to 3.7 min.", "Our DFT code, r²SCAN single point, 11 runs (spin-polarised): from 10 s (18 atoms, 108 k-points, light settings) to 2.2 min (36 atoms, 96 k-points) on 16 vCPUs, summing to 6.3 min.", "Our DFT code, r²SCAN relaxation, 3 runs (spin-polarised): from 22 s (18 atoms, 75 k-points, 6 steps) to 11 min (36 atoms, 36 k-points, 23 steps) on 16 vCPUs (Intel Xeon), summing to 12 min.", "Our DFT code, r²SCAN single point with band energies, 2 runs (9 atoms, 256 k-points, spin-polarised): 34 s (bands at 216 k-points) and 63 s (bands at 28 k-points) on 16 vCPUs (Intel Xeon).", "Our DFT code, r²SCAN single point with band energies (9 atoms, 90 k-points, bands at 16 k-points, spin-polarised): 43 s on 4 vCPUs (Intel Xeon).", "Our DFT code, r²SCAN+SOC single point with band energies (9 atoms, 90 k-points, bands at 16 k-points): 18 s on 16 vCPUs (Intel Xeon).", "Together these used 6.4 vCPU-hours."]}}